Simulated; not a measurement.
{"formula": "Mn2FeRh", "space_group": "I-4m2", "property": "optical response and colour of a metal", "method": {"name": "r²SCAN", "program": "dft", "known_error": "In our tests on 21 metals, its reflectance near 633 nm missed the measured one by 4 percentage points in the median, but by 19 to 28 in copper, TiN and AuAl₂, and in an earlier test by 38 in VN."}, "notes": ["The spectrum is that of independent particles, without local fields or spin–orbit coupling. The free electrons' damping isn't calculated, but taken as 0.1 eV. The transitions between bands are smeared by 0.1 eV, and their lifetimes, which would smooth peaks and dips, are left out.", "A reflectance is a flat surface's at normal incidence, and the colour is that of its mirror reflection in daylight. They and ε are means over polarisations. The film is free-standing and has that mean ε, and the sunlight is AM1.5G. The sphere is far smaller than the wavelength, and a value for a range is a mean over photon energy. The dip is the lowest clear local minimum from 390 to 750 nm, and its place is only rough.", "These are the figures of the magnetic order that is given, and can change much with that order. The plasma energy and colour can be far off if the moments are false.", "The lowest plasmon is taken as the first energy at which ε₁ rises through zero with an ε₂ under 2, or under 5 if that zero is sharp. The strongest peak of energy loss can lie far higher. Over 8 eV ε₁ often grazes zero, so the plasmon can be many eV wide, and another zero could have counted. Its energy hasn't been tested against measurement.", "The remaining notes are on the crystal's structure and ground state.", "r²SCAN puts the magnetic metals Cr, Fe and Co too low in energy beside many of their compounds, so one that has been made can seem unstable, most of all where that element is among its competing phases.", "r²SCAN can give a metal moments that are too large, or that the real one lacks, and can choose the wrong order.", "r²SCAN's large moments on Mn made several metals' volumes over 5% too large in our tests."], "structure": {"cell": {"a": 3.823, "c": 7.409}, "sites": [["Mn", "2a", 0, 0, 0], ["Mn", "2c", 0, 0.5, 0.25], ["Fe", "2b", 0, 0, 0.5], ["Rh", "2d", 0, 0.5, 0.75]], "relaxed_in": "r²SCAN", "starting_structure": "a calculated one from the Alexandria database"}, "values": {"unscreened_plasma_energy_of_free_electrons_eV": 3.76, "least_unscreened_plasma_energy_over_polarisations_eV": 3.3, "polarisation_of_plasmon_and_onset": "along c", "lowest_plasmon_eV": 10.99, "interband_onset_eV": null, "reflectance_percent": {"450 nm": 55, "550 nm": 56, "633 nm": 56, "650 nm": 57}, "permittivity_at_633_nm": {"ε1": 4.7, "ε2": 25}, "dip_in_reflectance": {"wavelength_nm": 490, "reflectance_percent": 54}, "interband_ε2": {"0.5 eV": 6.7, "0.75 eV": 41, "1 eV": 33, "1.25 eV": 45, "1.5 eV": 41, "2 eV": 25, "3 eV": 23, "5 eV": 7.2}, "colour_CIELAB": {"L*": 79, "a*": 1, "b*": 0, "C*": 1}, "sunlight_absorbed_by_an_opaque_piece_percent": 41, "daylight_through_a_10_nm_film_percent": 17, "width_of_hyperbolic_range_eV": 0.0, "absorption_of_a_small_sphere_in_water_um2_per_um3": {"400 to 700 nm": 11, "700 to 1350 nm": 3.2}, "mean_interband_ε2_from_800_to_2500_nm": 36}, "ground_state": {"method": "r²SCAN", "program": "dft", "energy_above_hull_meV_per_atom": 98, "magnetic_order": "ferrimagnetic"}, "notes_on_the_results": {"notes": ["The free electrons' plasma energy is 3.76 eV (3.3 across c and 4.5 along c). The plasmon is given for light polarised along c, where the crystal conducts best. That polarisation's ε₁ first rises through zero at 0.52 eV, but with an ε₂ of 26 that is too damped to count as a plasmon. The lowest zero that is sharp, or has little loss, is the plasmon at 10.99 eV.", "Up to 8 eV, the mean ε₂ of the transitions between bands has a local peak of 49 at 1.4 eV. For light polarised along c, the ε₂ of the transitions between bands is already over 1 at 0.3 eV, the lowest energy that is looked at, so no onset is given. A clear window, in which it stays under 1 just above the plasmon, is looked for only where the plasmon lies under 5 eV.", "At 633 nm, by axis, ε is 9.4 + 29i across c and −4.6 + 18i along c. Depending on the polarisation, it reflects 56% across c and 58% along c, a contrast of 2 points.", "The absorption of a small sphere of it in water has no strong, clear peak between 0.5 and 5 eV, but rises to 72 μm² per μm³ by 5 eV. The sphere's plasmon needs ε₁ near −3.5 and a small ε₂.", "From 1.32 eV to 2.14 eV, ε₁ is negative for one polarisation and positive for another, and that is the widest of several such stretches. But to count as hyperbolic it has to be larger in size than ε₂ in both, and no such range is 0.05 eV wide. Within that stretch it comes nearest at 1.89 eV, where ε is 8.9 + 28i across c and −6.4 + 20i along c."]}, "run_times": {"this_property": ["r²SCAN single point with independent-particle optics (4 atoms, 3,888 k-points, 972-point k-mesh for the optics, 72 bands, k·p interpolation between the k-points, spin-polarised): 1.9 min on 4 vCPUs (AMD EPYC)."]}}